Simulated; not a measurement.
{"title": "Ru dissolved in TiN", "series": ["Guests in TiN, between the sites", "Guests in TiN, on the N site", "Guests in TiN, on the Ti site", "Ru in conducting nitrides, between the sites", "Ru in conducting nitrides, on a metal's site", "Ru in conducting nitrides, on a non-metal's site"], "method": "Plane-wave PAW DFT in our DFT code, in a neutral periodic cell of the ideal crystal, of fixed size, at 0 K, with no zero-point energy or spin–orbit coupling. The learned potential PET-OMat-S 1.0 proposed starting structures, and gives none of the values. r²SCAN relaxed them with quicker settings: a 2×2×2 k-mesh, a smearing of 0.2 eV, coarser grids, larger cores for a host's late metals, and plane waves that fade out around 390 eV. r²SCAN's energies are single points at those structures, on a 6×6×6 mesh (interpolated from a coarser one) with that cutoff at 510 eV and a search for lower electronic and magnetic states, and are extrapolated from a smearing of 0.1 eV to none. PBEsol, RPBE and optB86b-vdW gave single points on the coarse mesh, with spin only where r²SCAN has moments and with those structures stretched to each one's own lattice, and take r²SCAN's correction for the mesh.", "definitions": "A solution energy is that of putting one guest atom in the crystal, and is positive where that costs energy. The guest comes from hexagonal close-packed Ru. A removed host atom goes to a reservoir at either of two limits. Each is where the host meets that pure element (hexagonal close-packed Ti; N₂ gas) or, if that comes first, where the other element's vacancies cost nothing. Each method has its own limits, which are named as in r²SCAN. These are outer bounds, which ignore antisites, the host's other compounds and any that the guest would form. A relaxation volume is by how much the defect would swell a free crystal, from the cell's pressure. The strain energy is roughly what that swelling would take off the solution energy, and hasn't been taken off. A route's highest saddle includes the making of any vacancy, and so is its activation energy in equilibrium, along its easiest direction. Routes and sites that aren't listed aren't compared, and may be lower.", "known_errors": "These solution energies haven't been checked against measurements. Interstitials' barriers in compounds haven't been checked against measurements. In compounds, activation energies were on average 51% off the measured ones, and 9 of 10 were too high. That misses our mark for the values. In tests, a final mesh 1.6 times as dense moved 9 solution energies by 0.03 eV on average (0.9% of their size, and 0.06 eV at most). Cells of twice the size moved 15 solution energies by 0.05 eV on average (1.4% of their size, and 0.19 eV at most). VASP in our DFT code's place moved 9 solution energies by 0.01 eV on average (0.3% of their size, and 0.03 eV at most).", "host": {"name": "TiN", "structure": "rock salt", "space_group": "Fm-3m (225)", "r²SCAN lattice constants, Å": [4.232, 4.232, 4.232], "r²SCAN bulk modulus, GPa": 296, "supercell": "128 sites, at least 11.97 Å from their images", "formation energy, eV per atom": {"r²SCAN": -1.95, "PBEsol": -1.93, "RPBE": -1.52, "optB86b-vdW": -1.94}, "r²SCAN mean Bader charges, e": {"Ti": 1.83, "N": -1.83}, "r²SCAN chemical potentials, in eV from the pure elements'": {"Ti-rich (where N vacancies cost nothing)": {"Ti": -0.89, "N": -3.01}, "N-rich (where Ti vacancies cost nothing)": {"Ti": -3.11, "N": -0.8}}}, "sites": {"on the Ti site": {"solution energy, eV": {"against pure Ti": {"r²SCAN": 4.96, "PBEsol": 5.05, "RPBE": 4.77, "optB86b-vdW": 4.98}, "Ti-rich (where N vacancies cost nothing)": {"r²SCAN": 4.07, "PBEsol": 3.96, "RPBE": 3.78, "optB86b-vdW": 4.04}, "N-rich (where Ti vacancies cost nothing)": {"r²SCAN": 1.85, "PBEsol": 1.42, "RPBE": 2.02, "optB86b-vdW": 1.52}}, "agreement": "r²SCAN, PBEsol, RPBE and optB86b-vdW put its value against pure Ti from 4.77 to 5.05 eV, a spread of 6% of r²SCAN's value.", "in r²SCAN": {"guest's nearest atoms' distances, Å": {"N": [2.15, 2.15, 2.15, 2.15, 2.15, 2.15]}, "guest's Bader charge, e": 0.98, "guest's Bader volume, Å³": 11.9, "guest's moment, μB": 0.0, "relaxation volume, Å³": 0.7, "those distances in the perfect crystal, Å": {"N": [2.12, 2.12, 2.12, 2.12, 2.12, 2.12]}, "guest's distance from the site, Å": 0.0, "largest move of a host atom, Å": 0.06, "strain energy of the fixed cell, eV": 0.0, "atoms around the guest (x y z from it, Å)": "N 0.00 2.15 0.00; N 2.15 0.00 0.00; N 0.00 0.00 -2.15; N 0.00 0.00 2.15; N 0.00 -2.15 0.00; N -2.15 0.00 0.00; Ti 2.11 2.11 0.00; Ti -2.11 0.00 -2.11; Ti 0.00 2.11 -2.11; Ti 0.00 -2.12 -2.11; Ti 2.11 0.00 2.12; Ti 2.11 0.00 -2.11; Ti 0.00 2.11 2.12; Ti -2.12 -2.12 0.00; Ti -2.12 2.11 0.00; Ti 2.12 -2.12 0.00; Ti -2.12 0.00 2.12; Ti 0.00 -2.12 2.12"}}, "on the N site": {"solution energy, eV": {"against pure N": {"r²SCAN": 8.33, "PBEsol": 8.38, "RPBE": 7.32, "optB86b-vdW": 8.2}, "Ti-rich (where N vacancies cost nothing)": {"r²SCAN": 5.32, "PBEsol": 5.61, "RPBE": 5.28, "optB86b-vdW": 5.27}, "N-rich (where Ti vacancies cost nothing)": {"r²SCAN": 7.54, "PBEsol": 8.15, "RPBE": 7.04, "optB86b-vdW": 7.78}}, "agreement": "r²SCAN, PBEsol, RPBE and optB86b-vdW put its value against pure N from 7.32 to 8.38 eV, a spread of 13% of r²SCAN's value.", "in r²SCAN": {"guest's nearest atoms' distances, Å": {"Ti": [2.3, 2.3, 2.3, 2.3, 2.3, 2.3]}, "guest's Bader charge, e": -1.3, "guest's Bader volume, Å³": 17.1, "guest's moment, μB": 0.0, "relaxation volume, Å³": 13.8, "those distances in the perfect crystal, Å": {"Ti": [2.12, 2.12, 2.12, 2.12, 2.12, 2.12]}, "guest's distance from the site, Å": 0.0, "largest move of a host atom, Å": 0.18, "strain energy of the fixed cell, eV": 0.15, "atoms around the guest (x y z from it, Å)": "Ti -0.01 2.30 0.00; Ti 2.30 -0.01 0.00; Ti 0.00 0.00 -2.30; Ti -0.01 -0.01 2.30; Ti -2.30 0.00 0.01; Ti 0.00 -2.30 0.01; N 2.14 2.14 0.00; N -2.15 0.00 -2.14; N 0.00 2.14 2.15; N 0.00 -2.15 -2.14; N 2.14 0.00 2.15; N -2.15 -2.15 0.00; N 0.00 2.15 -2.15; N 2.15 0.00 -2.15; N -2.15 2.15 0.00; N 2.15 -2.15 0.00; N -2.15 0.00 2.15; N 0.00 -2.15 2.15"}}, "added, as an interstitial": {"solution energy, eV": {"r²SCAN": 9.6, "PBEsol": 9.65, "RPBE": 8.94, "optB86b-vdW": 9.46}, "agreement": "r²SCAN, PBEsol, RPBE and optB86b-vdW put it from 8.94 to 9.65 eV, a spread of 7% of r²SCAN's value.", "in r²SCAN": {"form": "The guest lies off the sites, 1.12 Å from the nearest. Empty or shared site: Ti (1.1 Å from the guest). An atom of Ti (2.1 Å from the guest) lies off the sites, 1.91 Å from an atom of N.", "guest's nearest atoms' distances, Å": {"N": [1.96, 1.96, 1.96], "Ti": [2.05, 2.41, 2.41, 2.41]}, "guest's Bader charge, e": 0.16, "guest's Bader volume, Å³": 12.6, "guest's moment, μB": 0.0, "relaxation volume, Å³": 23.9, "atoms around the guest (x y z from it, Å)": "N -1.71 0.68 0.68; N 0.68 -1.71 0.68; N 0.68 0.68 -1.71; Ti 1.19 1.18 1.18; Ti -1.62 -1.63 0.73; Ti -1.62 0.73 -1.63; Ti 0.73 -1.62 -1.62; N -1.49 -1.49 -1.49; N 0.70 0.69 2.96; N 0.69 2.96 0.69; N 2.97 0.69 0.69; Ti -1.47 0.65 2.76; Ti -1.47 2.76 0.65; Ti 0.65 -1.48 2.76; Ti 0.65 2.76 -1.48; Ti 2.76 -1.48 0.65; Ti 2.76 0.65 -1.48; N -1.47 -1.47 2.78; N -1.47 2.78 -1.47; N 2.78 -1.47 -1.47", "strain energy of the fixed cell, eV": 0.44}}}, "compared": {"Ti-rich (where N vacancies cost nothing)": {"lowest of these sites": {"r²SCAN": "Ti site", "PBEsol": "Ti site", "RPBE": "Ti site", "optB86b-vdW": "Ti site"}, "each route's highest saddle over the guest on its lowest site, eV": {"as an interstitial": {"r²SCAN": 6.2, "PBEsol": 6.4, "RPBE": 5.84, "optB86b-vdW": 6.1}, "by Ti vacancies": {"r²SCAN": 5.55, "PBEsol": 5.96, "RPBE": 4.75, "optB86b-vdW": 5.86}, "by N vacancies": {"r²SCAN": 4.0, "PBEsol": 4.32, "RPBE": 3.81, "optB86b-vdW": 3.95}}, "lowest of these routes": {"r²SCAN": "by N vacancies", "PBEsol": "by N vacancies", "RPBE": "by N vacancies", "optB86b-vdW": "by N vacancies"}}, "N-rich (where Ti vacancies cost nothing)": {"lowest of these sites": {"r²SCAN": "Ti site", "PBEsol": "Ti site", "RPBE": "Ti site", "optB86b-vdW": "Ti site"}, "each route's highest saddle over the guest on its lowest site, or in a pair with a vacancy where that lies lower, eV": {"as an interstitial": {"r²SCAN": 8.7, "PBEsol": 9.23, "RPBE": 7.89, "optB86b-vdW": 8.9}, "by Ti vacancies": {"r²SCAN": 3.63, "PBEsol": 3.72, "RPBE": 3.28, "optB86b-vdW": 3.64}, "by N vacancies": {"r²SCAN": 10.93, "PBEsol": 12.23, "RPBE": 9.39, "optB86b-vdW": 11.78}}, "such a pair's depth under the lowest site, with its vacancy paid for and with no clusters, eV": {"on Ti sites": {"r²SCAN": 0.29, "PBEsol": 0.3, "RPBE": 0.29, "optB86b-vdW": 0.29}}, "lowest of these routes": {"r²SCAN": "by Ti vacancies", "PBEsol": "by Ti vacancies", "RPBE": "by Ti vacancies", "optB86b-vdW": "by Ti vacancies"}}}, "run_times": ["r²SCAN relaxation of the perfect supercell, in our DFT code (128 atoms): 56 s on 16 vCPUs (AMD EPYC).", "r²SCAN single points at the full cutoff, on the fine mesh with a search for lower electronic states, and on the coarse mesh, in our DFT code, 6 runs (128 to 129 atoms): 344 to 605 s each on 32 vCPUs (AMD EPYC).", "single points in PBEsol, RPBE, optB86b-vdW, in our DFT code, 4 runs (128 to 129 atoms): 128 to 578 s each on 8 vCPUs (AMD EPYC).", "relaxations of a reference crystal or molecule in each functional, in our DFT code, 8 runs (2 atoms): 6 to 17 s each on 8 vCPUs (AMD EPYC).", "a search for single sites' forms with the learned potential PET-OMat-S 1.0, which only proposes structures, 2 runs (128 atoms): 73 to 108 s each on 4 vCPUs (AMD EPYC).", "r²SCAN relaxations of one site, in our DFT code, 2 runs (128 atoms): 208 to 238 s each on 8 vCPUs (AMD EPYC).", "a search for forms and paths with the learned potential PET-OMat-S 1.0, which only proposes structures (129 atoms): 803 s on 8 vCPUs (AMD EPYC).", "a stretch of the search for the lowest path, which is many r²SCAN relaxations and elastic bands, in our DFT code, 2 runs (129 atoms): 3 to 3,010 s each on 16 vCPUs (AMD EPYC).", "single points in HSE06, in our DFT code (129 atoms): 52 s on one H200."]}